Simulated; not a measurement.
{"formula": "K3PaSn2S6", "space_group": "C2/m", "property": "point defect", "of": {"defect": "K on Sn's site"}, "method": {"name": "HSE06 supercell at one k-point, with the atoms held where r²SCAN+rVV10 left them after a search in PBEsol, and corrected for its size", "program": "VASP 6.6.1, with our DFT code for the band gap and the permittivities, and pydefect 0.10.1 for the correction"}, "notes": ["Charges from +1 to −1 were calculated, in a supercell of 48 atoms whose images lie 11.2 Å apart. There, at one mean-value k-point, away from Γ, VASP relaxed ten defect structures with PBEsol, and then, with r²SCAN+rVV10, the best at each charge that the defect held. A relaxation stops, often at its first step in the second functional, once it is predicted to gain under 4 meV more in the first or 8 meV in the second, and that gain is counted. One that runs out of steps may have up to 50 meV left. The size correction (after Kumagai and Oba) uses a static permittivity of 7 to 42 by axis.", "Only the nearest neighbours are listed, so longer bonds may be left out.", "A shallow level's depth isn't the hybrid's own, since the model takes its mass and permittivity from the study in r²SCAN.", "The remaining notes are on the crystal's structure and ground state.", "Few compounds of Pa have been made, so a missing competing phase is likelier than usual.", "The gap in r²SCAN+rVV10 is typically 20 to 30% too narrow, by our tests.", "With spin–orbit coupling a gap in r²SCAN+rVV10 is usually too narrow, so it needn't be nearer the real one than the gap without."], "caution": "Some of these results are doubtful; see the notes after them.", "values": {"host_band_gap_eV": 2.06, "stable_charges": [0, -1], "transition_levels": [{"charges": "0/-1", "above_valence_band_eV": 0.02, "below_conduction_band_eV": 2.04, "kind": "shallow acceptor"}]}, "structure": {"cell": {"a": 7.24, "b": 12.52, "c": 7.479, "beta": 108.74}, "sites": [["K", "2a", 0, 0, 0], ["K", "4g", 0, 0.3246, 0], ["Pa", "2d", 0, 0.5, 0.5], ["Sn", "4h", 0, 0.1653, 0.5], ["S", "4i", 0.2609, 0, 0.7071], ["S", "8j", 0.2228, 0.3454, 0.7049]], "relaxed_in": "r²SCAN+rVV10", "starting_structure": "a calculated one from the Alexandria database"}, "ground_state": {"method": "r²SCAN+rVV10", "program": "our DFT code", "energy_above_hull_meV_per_atom": 0, "magnetic_order": "none"}, "notes_on_the_results": {"notes": ["VASP then ran HSE06 on two of the defect's structures and on the perfect cell, with the atoms held. Those are the states that were stable in r²SCAN or might become so, and the hybrid hasn't tested any other charge. The valence-band top is the perfect cell's highest level, moved by r²SCAN's step from its k-point to the true top, and the gap of 2.1 eV is HSE06's by our DFT code. These values leave out spin–orbit coupling, which narrows the ground state's gap by 0.16 eV.", "As the Fermi level rises through the gap, the defect's charge goes from 0 to −1. (0/−1) is shallow: no deeper state of its hole was found, and a hydrogen-like model with a calculated band mass of 0.9 free-electron masses binds it by roughly 0.023 eV. No positive state was found to be stable in the gap.", "Counting from the valence-band top, the study from r²SCAN+rVV10's energies, in the same gap, has (0/−1) shallow, about 0.023 eV from the valence-band top by a hydrogen-like model.", "At a charge of −1, it has 6 S at 3.05 Å, where Sn had 6 S at 2.90 Å.", "In HSE06 some of the charge is in a band at a charge of 0, so that state is left out.", "Much of the conduction-band bottom lies on Pa, whose 5f levels r²SCAN+rVV10 misplaces, so the defect's levels are less sure than usual.", "These further numbers aren't settled. A state at a charge of 0 isn't counted, since some of the charge is in a band. If it is counted, then by HSE06's own states, at 0 and −1, (0/−1) lies 0.15 eV above the valence-band top. The energy of so spread a hole depends on the cell. At its one k-point, the perfect crystal's highest filled level lies 0.00 eV below the valence-band top, and the hole gains up to 0.10 eV by exchange with itself."], "on_the_method": {"known_error": "This sort of defect wasn't checked systematically, but donors' levels deeper than 0.1 eV were 0.3 eV from measured ones on average, and anion vacancies' 0.5 eV."}}, "run_times": {"this_property": ["Our DFT code, r²SCAN single point, 2 runs (12 atoms): 7 s (30 k-points) and 18 s (5×5×5 k-mesh) on 4 vCPUs (AMD EPYC).", "Our DFT code, r²SCAN single point with band energies, 2 runs (12 atoms, 30 k-points): 7 s (bands at 56 k-points) and 9 s (bands at 77 k-points) on 16 vCPUs (AMD EPYC).", "Our DFT code, r²SCAN single point with band energies (12 atoms, 63 k-points, bands at 4 k-points): 15 s on 4 vCPUs (AMD EPYC).", "Our DFT code, HSE06 single point with band energies (12 atoms, 60 k-points, bands at 4 k-points): 3.3 min on 16 vCPUs (Intel Xeon).", "Our DFT code, r²SCAN DFPT Γ-point phonons, permittivity and Born charges with their ground state (12 atoms, 84 k-points, 128-point k-mesh for the field's response in a reduced basis, 1,152-point k-mesh for the sum of the electric susceptibility): 14 min on 16 vCPUs (AMD EPYC).", "pydefect, finite-size charge corrections, 11 runs: 2 to 3 s each on 4 vCPUs, summing to 24 s.", "Its runs, timed or not, include those on the perfect crystal, and the semilocal search for the defect's structures."]}}